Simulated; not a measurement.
{"formula": "InGaP2S8", "space_group": "P222", "property": "effective masses", "method": {"name": "r²SCAN+rVV10 without spin–orbit coupling or phonons, as the bare bands' conductivity masses, averaged over each edge's carriers at 300 K", "program": "The DFT code and BoltzTraP2 26.3.1"}, "notes": ["A carrier's mass is the harmonic mean over directions.", "The distance to the next band is the least at one k-point, among the states within 0.1 eV of the edge.", "Coordinates of k are in the reciprocal axes of the conventional cell.", "The remaining notes are on the crystal's structure and ground state.", "The gap in r²SCAN+rVV10 is typically 20 to 30% too narrow, by our tests."], "caution": "Some of these results are doubtful; see the notes after them.", "structure": {"cell": {"a": 5.743, "b": 6.104, "c": 9.228}, "sites": [["In", "1a", 0, 0, 0], ["Ga", "1g", 0, 0.5, 0.5], ["P", "1c", 0, 0.5, 0], ["P", "1h", 0.5, 0.5, 0.5], ["S", "4u", 0.2103, 0.2975, 0.1236], ["S", "4u", 0.278, 0.299, 0.6149]], "relaxed_in": "r²SCAN+rVV10", "starting_structure": "a calculated one, made by putting other elements into a structure from the Materials Project or the Crystallography Open Database and relaxing it with the learned potential PET-OMat"}, "values": {"electron_mass_mₑ": 4.3, "electron_masses_by_direction_mₑ": {"along b": 1.8, "along c": 7.9, "along a": 35}, "electron_density_of_states_mass_mₑ": 6.8, "effective_density_of_conduction_states_at_300_K_per_cm3": 4.4e+20, "conduction_bottom_at": "zone-boundary point k = (0, 0.5, 0)", "distance_to_the_next_conduction_band_eV": 0.14, "hole_mass_mₑ": 1.7, "hole_masses_by_direction_mₑ": {"along b": 1.3, "along c": 1.7, "along a": 2.2}, "hole_density_of_states_mass_mₑ": 1.6, "effective_density_of_valence_states_at_300_K_per_cm3": 4.9e+19, "valence_top_at": "zone-boundary point k = (0, 0.5, 0)", "distance_to_the_next_valence_band_eV": 0.36}, "ground_state": {"method": "r²SCAN+rVV10", "program": "dft", "energy_above_hull_meV_per_atom": 80, "magnetic_order": "none"}, "notes_on_the_results": {"on_the_method": {"known_error": "We have no test on bands as narrow as its electrons', whose masses depend strongly on the functional, and whose real carriers often hop as small polarons, while in our tests the holes' masses of nine semiconductors were 13% off HSE06's."}}, "run_times": {"this_property": ["r²SCAN+rVV10 single point with band energies, 5 runs (12 atoms, 36 k-points): from 10 s (bands at 42 k-points) to 29 s (bands at 320 k-points) on 16 vCPUs (AMD EPYC), summing to 89 s.", "BoltzTraP2, band interpolation and Boltzmann transport (12 atoms, 7 bands, 436 irreducible k-points): 4 s on 4 vCPUs (AMD EPYC).", "Together these used 24 vCPU-minutes."]}}